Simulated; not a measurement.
{"formula": "SrPd2Al2", "space_group": "I4/mmm", "property": "relaxed structure and formation energy", "method": {"name": "r²SCAN", "program": "dft", "known_error": "On alloys and other crystals with few anions or none in our tests, it missed measured formation enthalpies by 0.05 eV per atom and volumes by 1.5% on average. Its competing phases and elements may have used any of our builds. Put on one zero, their energies agreed within 0.13 meV per atom in nine of ten, but about one magnetic run in fifty ended in another state."}, "notes": ["A learned potential took the relaxation's first steps, and DFT finished it. No distortion of lower symmetry was looked for, except any that an order of spins or orbitals brings, so the crystal may be unstable against one.", "The hull is built from a list of measured and predicted phases of these elements, in the same method. Most of those were relaxed by a learned potential and then loosely by DFT, which in a few left the potential's cell as it was.", "In our tests the cohesive energies of 22 transition metals missed by 0.4 eV per atom on average, and a compound carries its elements' errors in proportion.", "The states at the Fermi level are averaged over about 0.1 eV.", "The formation energy is relative to fcc Sr (ferromagnetic in r²SCAN, unlike the real metal; the moments lower that metal by about 8 meV per Sr atom), fcc Pd (ferromagnetic in r²SCAN, unlike the real metal; the moments lower that metal by about 10 meV per Pd atom) and fcc Al."], "values": {"formation_energy_eV_per_atom": -0.751, "energy_above_hull_meV_per_atom": 32, "cohesive_energy_eV_per_atom": 4.19, "band_gap_eV": 0.0, "states_at_fermi_level_per_eV_per_atom": 0.44, "unenhanced_sommerfeld_coefficient_mJ_per_K2_per_mol_of_atoms": 1.05, "density_g_per_cm3": 5.83, "volume_Å3_per_atom": 20.19, "magnetic_order": "none", "dimensions_of_bonding": 3, "is_polar": false, "nearest_neighbours_Å": {"Pd–Al": 2.53, "Sr–Pd": 3.31}, "neighbours": {"Sr": "8 Pd at 3.31 Å and 8 Al at 3.54 Å", "Pd": "4 Al at 2.53 Å, 1 Pd at 2.89 Å and 4 Sr at 3.31 Å", "Al": "4 Pd at 2.53 Å, 4 Al at 2.97 Å and 4 Sr at 3.54 Å [distorted cuboctahedron]"}, "lowest_mixture_of_other_formulas": [{"formula": "Sr2Pd4Al5", "space_group": "Pnma", "share_of_atoms": 0.66, "formation_energy_eV_per_atom": -0.77, "structure_is_from": "the Materials Project"}, {"formula": "SrPd3Al2", "space_group": "P6/mmm", "share_of_atoms": 0.24, "formation_energy_eV_per_atom": -0.858, "structure_is_by_analogy": true}, {"formula": "Sr2Pd2Al", "space_group": "C2/c", "share_of_atoms": 0.1, "formation_energy_eV_per_atom": -0.692, "structure_is_by_analogy": true}], "energy_above_that_mixture_meV_per_atom": 32}, "structure": {"cell": {"a": 4.207, "c": 11.409}, "sites": [["Sr", "2a", 0, 0, 0], ["Pd", "4e", 0, 0, 0.3732], ["Al", "4d", 0, 0.5, 0.25]], "relaxed_in": "r²SCAN", "before_relaxation": {"source": "a calculated one, made by putting other elements into a structure from the Materials Project or the Crystallography Open Database and relaxing it with the learned potential PET-OMat", "space_group": "I4/mmm", "cell": {"a": 4.241, "c": 11.445}, "sites": [["Sr", "2a", 0, 0, 0], ["Pd", "4e", 0, 0, 0.3741], ["Al", "4d", 0, 0.5, 0.25]]}}, "notes_on_the_results": {"notes": ["Another structure of this formula, one from Alexandria in space group P4/nmm, lies 18 meV per atom below the crystal. That structure has a formation energy of −0.769 eV per atom and 20.0 Å³ per atom, and is listed with 10 atoms in its primitive cell. On its own mesh of k-points, that structure's gap is zero in r²SCAN.", "The Sr₂Pd₂Al in the mixture lies 5 meV per atom below a measured form, which is in space group Fdd2 (COD 1561386).", "No lower state came from starting with parallel or opposed spins."]}, "run_times": {"relaxation_and_ground_state": ["The learned potential PET-MAD, first guess at the structure, which DFT may not use (5 atoms): 12 s on 4 vCPUs (AMD EPYC).", "r²SCAN single point, 11 runs: from 6 s (5 atoms, 288 k-points, light settings) to 16 s (10 atoms, 144 k-points, spin-polarised, light settings) on 4 vCPUs (Intel Xeon), summing to 2.0 min.", "r²SCAN relaxation, 2 runs (5 atoms): 14 s (400 k-points, 5 steps) and 14 s (864 k-points, 4 steps) on 4 vCPUs (Intel Xeon).", "r²SCAN single point with band energies (5 atoms, 512 k-points, bands at 187 k-points): 20 s on 4 vCPUs (Intel Xeon).", "Together these used 12 vCPU-minutes."]}}